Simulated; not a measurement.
{"formula": "SrSc2O4", "space_group": "Pnma", "property": "point defect", "of": {"defect": "Sr vacancy"}, "method": {"name": "r²SCAN supercell at one k-point, searched from several starting structures in PBEsol, corrected for its size, and set against HSE06's band edges", "program": "VASP 6.6.1, with our DFT code for the band edges and the permittivity, and pydefect 0.10.1 for the correction", "known_error": "This sort of defect wasn't checked systematically, but donors' levels deeper than 0.1 eV were 0.4 eV from measured ones on average, and anion vacancies' 0.6 eV, and localised holes were up to 0.8 eV too deep; formation energies were 0.5 eV off for Schottky and Frenkel pairs, nearly all in halides, and a like calculation of neutral oxygen vacancies was 0.8 eV off."}, "notes": ["Charges from +2 to −2 were calculated, in a supercell of 84 atoms whose images lie 9.6 Å apart. There, at one mean-value k-point, away from Γ, VASP relaxed 42 defect structures with PBEsol, and then, with r²SCAN, the best at each charge that the defect held. A relaxation stops, often at its first step in the second functional, once it is predicted to gain under 4 meV more in the first or 8 meV in the second, and that gain is counted. One that runs out of steps may have up to 50 meV left. The size correction (after Kumagai and Oba) uses a static permittivity of 16 to 21 by axis.", "At a charge of 0 or above, the vacancy's holes can bond the anions around it in many ways. So further starting structures brought those anions together, or moved one towards the empty site. The most promising new structures, if any, were also relaxed in r²SCAN, and count where it finds them clearly lower. A still lower one isn't ruled out.", "The remaining notes are on the crystal's structure and ground state.", "The gap in r²SCAN is typically 20 to 30% too narrow, by our tests."], "caution": "Some of these results are doubtful; see the notes after them.", "values": {"host_band_gap_eV": 5.15, "stable_charges": null, "transition_levels": [{"charges": "+1/0", "above_valence_band_eV": null, "below_conduction_band_eV": null}, {"charges": "0/-1", "above_valence_band_eV": null, "below_conduction_band_eV": null}, {"charges": "-1/-2", "above_valence_band_eV": 1.05, "below_conduction_band_eV": 4.1, "kind": "hole localised at the defect"}], "formation_energy_with_fermi_level_at_valence_band_top_eV": {"+2": 2.98, "+1": 2.76, "0": null, "-1": 3.96, "-2": 5.01}, "formation_energy_with_fermi_level_in_mid_gap_eV": -0.14, "growth_for_these_energies": {"favours_the_defect": "most", "chemical_potentials_from_elements_at_0_K_eV": {"Sr": -5.14}, "in_equilibrium_with": ["O₂ gas at 1000 K and 1 bar", "solid Sc₂O₃ from the Materials Project"]}, "opposite_growth": {"chemical_potentials_from_elements_at_0_K_eV": {"Sr": 0.0}, "in_equilibrium_with": ["elemental Sr"], "adds_to_formation_energy_eV": 5.14}, "unpaired_electrons": {"+1": 1, "0": 0, "-1": 1, "-2": 0}, "capture_of_a_carrier": {"charge_before": -1, "captures": "electron", "zero_phonon_line_eV": 4.1, "relaxation_energy_eV": 1.14, "mean_phonon_energy_meV": 58, "huang_rhys_factor": 19.7, "classical_barrier_to_nonradiative_capture_eV": 1.94, "emission_peak_if_radiative_eV": 2.97, "emission_width_at_300_K_eV": 0.67}}, "structure": {"cell": {"a": 9.696, "b": 3.186, "c": 11.295}, "sites": [["Sr", "4c", 0.2447, 0.25, 0.1537], ["Sc", "4c", 0.0697, 0.25, 0.39], ["Sc", "4c", 0.0787, 0.25, 0.8939], ["O", "4c", 0.0745, 0.25, 0.5737], ["O", "4c", 0.2925, 0.25, 0.8403], ["O", "4c", 0.3835, 0.25, 0.5205], ["O", "4c", 0.4782, 0.25, 0.2834]], "relaxed_in": "r²SCAN", "starting_structure": "a calculated one from the Alexandria database"}, "ground_state": {"method": "r²SCAN", "program": "our DFT code", "energy_above_hull_meV_per_atom": 0, "magnetic_order": "none"}, "notes_on_the_results": {"notes": ["Aligned by the mean electrostatic potential, HSE06's valence-band top lies 0.71 eV below r²SCAN's, and its conduction-band bottom 0.43 eV above r²SCAN's, whose gap is 4.01 eV with the supercell's settings. Unless it is said below, a deep level stays put while those edges move, so its depth changes by that edge's shift.", "The charges' crossing (+1/−2) lies 0.75 eV above the valence-band top. At the level (−1/−2) the hole is localised on a pair of O that were 2.76 Å apart. Its energy is taken from the orbital that it empties, in the distorted cell with that orbital filled, since r²SCAN would spread it out, and moves with the valence-band top from r²SCAN to HSE06.", "At a charge of −2, its 8 nearest O (at first 2.52 to 2.70 Å away) move about 0.1 Å outwards. At a charge of +1, with one unpaired electron and 86% of the atoms' spin on two O, one O atom nearby moves 1.2 Å, and then has 1 O at 1.36 Å. At a charge of −1 the defect has the localised hole. It is shared by two O, which close from 2.76 to 2.52 Å and hold 57% and 24% of its orbital.", "At a charge of +2 it or the atoms near it can rearrange, but the best such structure that was found misses being stable by 0.22 eV where it comes nearest: one O atom nearby moves 1.4 Å, and then has 1 O at 1.50 Å, while one other O atom moves 0.8 Å, and 4 atoms have between them formed 2 O–O bonds of 1.51 Å.", "At a charge of −1 the defect can capture an electron from the conduction-band bottom, which frees 4.10 eV. The atoms then move, by 2.0 amu^½ Å in mass-weighted distance, and give 1.14 eV to phonons, so the emission peaks at 2.97 eV. Of that relaxation, 0.34 eV is the correction for the cell's size, mostly for the ions' polarisation beyond it. The motion and its forces are only those within the cell. By the forces that set off that motion, the phonons' mean energy is 58 meV, and so the Huang–Rhys factor is 20. That makes the band 0.60 eV wide at half its height in the cold, and 0.67 eV at 300 K. The two states' parabolas cross 1.9 eV up, which is the classical barrier to capture without light. Any error in HSE06's gap passes into these energies. Stiff modes rule the phonons' mean energy, so the Huang–Rhys factor is a lower bound. In our tests in GaN, this method's emission peaks were 0.15 to 0.9 eV too low.", "The closed shell at a charge of 0 came out unstable beside a stable open one, from whose structure it wasn't started. So a lower form or spin of it may have been missed, and its energy and levels aren't settled. By this method a hole also traps itself in the perfect crystal, by 0.41 eV, so no more than the rest of its depth binds it to the defect.", "These numbers aren't settled, and are only for information. The charges that came out stable are +1, −1 and −2. With the Fermi level at the valence-band top, the formation energy came out at 3.57 eV at a charge of 0. Counted from the valence-band top, the runs put the level (+1/−1) at 0.60 eV.", "O₂ is taken as no richer than at 1000 K and 1 bar, and all else is at 0 K. With the Fermi level less than 2.65 eV below the conduction-band bottom its energy is below zero, so it would form until it had pushed the Fermi level back.", "Its structure at a charge of 0 isn't described here, and may differ by bonds that are broken or made. Only the nearest neighbours are listed, so longer bonds may be left out. HSE06 often makes so wide a gap too narrow, by a few tenths of an eV or, in the widest, by over 2 eV, so levels may lie further from one edge or both than is given, and one just inside the true gap may be missed. The edges' error also passes into the formation energies of charged states, and of those with a shallow or localised carrier.", "The remaining notes are on the crystal's structure and ground state.", "Only estimates put some other structures of this formula higher, so one may still be lower. They rest partly on a stored DFT result in ABINIT's r²SCAN, shifted by a fit to the scale of our DFT code's r²SCAN, and partly on a structure that a learned potential relaxed, and DFT didn't."]}, "run_times": {"this_property": ["Our DFT code, r²SCAN single point (28 atoms, 24 k-points): 12 s on 4 vCPUs (AMD EPYC).", "Our DFT code, HSE06 single point with band energies (28 atoms, 24 k-points, bands at 1 k-point): 1.9 min on 16 vCPUs (AMD EPYC).", "Our DFT code, r²SCAN single point with band energies (28 atoms, 81 k-points, bands at 4 k-points): 7 s on 16 vCPUs (AMD EPYC).", "Our DFT code, r²SCAN DFPT Γ-point phonons, permittivity and Born charges with their ground state (28 atoms, 24 k-points, further k-points of its own for the field's response): 60 s on 16 vCPUs (AMD EPYC).", "pydefect, finite-size charge corrections, 33 runs: 2 to 4 s each on 4 vCPUs (AMD EPYC), summing to 97 s.", "Its runs, timed or not, include those on the perfect crystal, and any on an element, but not those behind its hull of competing phases."]}}